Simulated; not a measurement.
{"what": "The passage of one Ta atom through monolayer 1H-MoS₂ with two neighbouring empty S columns.", "series": ["Metals through monolayer 1H-MoS₂ with two neighbouring empty S columns (the metal changes)", "Ta through openings in monolayer 1H-MoS₂ (the opening changes)"], "method": "Plane-wave PAW DFT in our DFT code, with a smooth cutoff about 450 eV, Gaussian smearing of 0.01 eV, a dipole correction and a search for lower electronic states at each minimum and top. Structures, and every value that names no other method, are from r²SCAN+rVV10 on Γ alone, at its own lattice constant. The values of HSE06+rVV10, rev-vdW-DF2, RPBE are single points at those structures, and not their own minima or saddles. HSE06's rVV10 has our DFT code's own fitted damping. RPBE has no dispersion. Each value under energies includes the change that r²SCAN+rVV10 gave on a Γ-centred 3×3 k-mesh. The periodic cell is neutral, with one guest, and the sheet free-standing, with no substrate, metal film or field. Energies are static, with no zero-point or thermal terms, and with collinear spin and no spin–orbit coupling.", "search": "The learned potential PET-MAD-S 1.6 proposed the structures: it dropped the atom on up to ten spots of each face (or of one, where they're alike) and put it at 16 random places in the sheet, all within 3.0 Å of the defect's middle, and relaxed 11 ways through, of which 3 had their minima relaxed in DFT. The minima and tops given here were then relaxed in r²SCAN+rVV10, with every atom free and the cell fixed, the tops by a climbing elastic band. The atom was also dropped into the widest channel in r²SCAN+rVV10 itself. The path is the lowest over all those hops, which may be joined through copies by symmetry. Hops that looked far lower than the highest weren't climbed. No search was made for a path on which one of the sheet's atoms goes on in the guest's place, so a lower route may exist. The landings and the path were chosen on the coarser k-mesh. In choosing the deepest minimum, one more within 0.15 eV of the lowest was also compared on the finer one.", "lab_check": "The barriers are unchecked, as we found no measured one for a metal's passage through a known opening. Against related measurements, mostly on supported sheets or bulk crystals, r²SCAN+rVV10 missed two of our marks. Taking a top under the free atom's energy plus 0.3 eV as passable, it gave 4 of 5 reported outcomes (3 of them inferred with DFT's help), but not the only one that was blocked, Au at bilayer silica. For K on graphene it gave a binding 46% (0.46 eV) stronger, and a height just over 7% lower, than those on graphite, against marks of 25% and 7%. It met our marks on 6 bond lengths in graphene's holes (1.2% off on average; 4 are EXAFS fits of N-doped carbon powders) and on adatoms' sites and magnetism (5 of 6 right, but not Co's site).", "known_errors": "The search can miss a lower path or minimum. A second one, with other random starts and twice the effort, moved 5 of 58 random cases' barriers by over 0.1 eV: one down by 0.4 eV (53%), and four up by 8 to 14%. Another learned potential led DFT to a barrier over 0.1 eV lower in 2 of 27 (by 4 to 5%), and to such a deeper minimum in 1 of 28 (by 7% of its binding). Cells about twice as large moved 10 barriers by 0.05 eV on average (1.5% of their mean, but 45% of the smallest), and their binding energies by up to 7%, though the cases that depend most on the k-mesh weren't among them. In 4 cases VASP, on the same structures, differed by up to 0.02 eV in the barrier (at most 8%) and up to 0.13 eV in the binding energy (29% of that one).", "definitions": "A minimum counts if the guest has pulled none of the sheet's atoms from its place and lies within 3.8 Å of the defect's axis, or else only where no other was found. A landing is the lowest such one that an atom dropped from that side relaxed into, which can lie within the sheet, or at which the proposed paths stopped at over 2.1 Å from the middle on that side, if the way from there has the same top. A barrier is the path's top over that landing, so it leaves out the energy to get away again afterwards. The binding energy is the free atom's and the empty sheet's, less that of the deepest minimum that counts, which needn't lie on the path. A height is over the sheet's middle plane, as that lies about the atom. The solid metal is bcc Ta.", "empty_sheet": {"cell": "Mo27S50", "unstrained_lattice_constant_A": 3.172, "faces_are_alike": true, "widest_straight_channel_radius_to_the_nuclei_A": 1.66, "cell_moment_muB": {"r²SCAN+rVV10": 0.0, "HSE06+rVV10": 0.0, "rev-vdW-DF2": 0.0, "RPBE": 0.0}, "highest_filled_and_lowest_empty_level_from_the_upper_vacuum_eV": {"r²SCAN+rVV10": [-6.01, -5.29], "HSE06+rVV10": [-6.29, -5.13]}, "about": "This is the lowest form that was found from starts near the plain cut. One whose atoms have hopped to other sites could be lower.", "largest_move_as_the_opening_relaxed_A": 0.32}, "free_atom_moment_muB": {"r²SCAN+rVV10": 3.0, "HSE06+rVV10": 3.0, "rev-vdW-DF2": 3.0, "RPBE": 3.0}, "outcome": "In r²SCAN+rVV10 the opening holds the atom 4.5 eV more tightly than the perfect sheet does, so getting away costs more than passing. In its deepest minimum the guest has taken the site of one Mo, which it has pushed 2.2 Å away. That minimum still counts, as that atom keeps at least half of its bonds.", "energies": {"barrier_from_above_eV": {"r²SCAN+rVV10": 1.68, "HSE06+rVV10": 1.56, "rev-vdW-DF2": 1.8, "RPBE": 1.75}, "binding_energy_eV": {"r²SCAN+rVV10": 7.59, "HSE06+rVV10": 8.02, "rev-vdW-DF2": 7.3, "RPBE": 6.44}, "top_over_the_free_atom_eV": {"r²SCAN+rVV10": -5.68, "HSE06+rVV10": -6.13, "rev-vdW-DF2": -5.46, "RPBE": -4.53}, "top_over_the_deepest_minimum_eV": {"r²SCAN+rVV10": 1.91, "HSE06+rVV10": 1.88, "rev-vdW-DF2": 1.84, "RPBE": 1.91}, "deepest_minimum_over_the_solid_metal_eV": {"r²SCAN+rVV10": 0.72}, "top_over_the_solid_metal_eV": {"r²SCAN+rVV10": 2.63}, "deepest_minimum_over_an_adatom_on_the_perfect_sheet_eV": {"r²SCAN+rVV10": -4.47, "HSE06+rVV10": -5.09, "rev-vdW-DF2": -4.13, "RPBE": -4.13}, "top_over_an_adatom_on_the_perfect_sheet_eV": {"r²SCAN+rVV10": -2.56, "HSE06+rVV10": -3.21, "rev-vdW-DF2": -2.29, "RPBE": -2.22}}, "agreement": {"barrier_from_above": "The 4 functionals span 0.24 eV (14% of r²SCAN+rVV10's value), and agree on the sign.", "binding_energy": "The 4 functionals span 1.58 eV (21% of r²SCAN+rVV10's value), and agree on the sign.", "top_over_the_free_atom": "The 4 functionals span 1.60 eV (28% of r²SCAN+rVV10's value), and agree on the sign."}, "rates": {"about": "log₁₀ of the passages a second of an atom at the upper landing, by Arrhenius's law with an assumed, and not calculated, attempt frequency of 10¹³ per second. It leaves out getting away on the far side, and the atom's leaving by easier ways.", "at_100_C": {"r²SCAN+rVV10": -9.7, "HSE06+rVV10": -8.1, "rev-vdW-DF2": -11.3, "RPBE": -10.6, "spread_in_decades": 3.2}, "at_400_C": {"r²SCAN+rVV10": 0.4, "HSE06+rVV10": 1.3, "rev-vdW-DF2": -0.5, "RPBE": -0.1, "spread_in_decades": 1.8}}, "landing_from_above": {"height_A": 1.61, "nearest_neighbours_A": {"Mo": [2.5, 2.57, 2.6], "S": [2.58, 2.75]}, "guest_hirshfeld_moment_muB": 0.02, "guest_bader_charge_e": 0.93, "largest_move_of_a_sheet_atom_A": 0.49, "cell_moment_muB": {"r²SCAN+rVV10": 1.0, "HSE06+rVV10": 1.0, "rev-vdW-DF2": 1.0, "RPBE": 1.0}, "highest_filled_and_lowest_empty_level_from_the_upper_vacuum_eV": {"r²SCAN+rVV10": [-5.34, -4.92], "HSE06+rVV10": [-5.67, -4.76]}}, "deepest_minimum": {"height_A": -0.23, "nearest_neighbours_A": {"S": [2.43, 2.61, 2.61, 2.78], "Mo": [2.47, 2.7, 2.89, 3.1, 3.27]}, "guest_hirshfeld_moment_muB": 0.01, "guest_bader_charge_e": 1.38, "sheet_bonds_opened": ["Mo–Mo from 2.82 to 4.34 Å", "Mo–S from 2.30 to 4.05 Å", "Mo–S from 2.53 to 3.65 Å"], "sheet_bonds_made": ["Mo–S from 3.94 to 2.56 Å", "Mo–S from 3.59 to 2.40 Å"], "largest_move_of_a_sheet_atom_A": 2.23, "cell_moment_muB": {"r²SCAN+rVV10": 1.0, "HSE06+rVV10": 1.0, "rev-vdW-DF2": 1.0, "RPBE": 1.0}, "highest_filled_and_lowest_empty_level_from_the_upper_vacuum_eV": {"r²SCAN+rVV10": [-5.46, -5.05], "HSE06+rVV10": [-5.75, -4.92]}}, "top_of_the_path": {"height_A": 1.02, "nearest_neighbours_A": {"S": [2.46, 2.52, 2.57, 2.74], "Mo": [2.47, 2.68, 2.69, 2.92]}, "guest_hirshfeld_moment_muB": 0.04, "guest_bader_charge_e": 1.24, "sheet_bonds_opened": ["Mo–Mo from 2.82 to 3.89 Å", "Mo–S from 2.53 to 4.06 Å"], "sheet_bonds_made": ["Mo–S from 3.94 to 2.50 Å", "Mo–S from 3.59 to 2.47 Å"], "largest_move_of_a_sheet_atom_A": 1.53, "cell_moment_muB": {"r²SCAN+rVV10": 1.0, "HSE06+rVV10": 1.0, "rev-vdW-DF2": 1.0, "RPBE": 1.0}, "highest_filled_and_lowest_empty_level_from_the_upper_vacuum_eV": {"r²SCAN+rVV10": [-5.45, -5.04], "HSE06+rVV10": [-5.76, -4.92]}, "energy_of_bending_the_sheet_alone_eV": 3.45}, "lower_minimum_with_an_atom_of_the_sheet_out_of_its_place": {"under_the_deepest_that_counts_eV": 0.13, "height_A": 1.82, "from_the_axis_A": 2.35, "nearest_neighbours_A": {"Mo": [2.46, 2.58, 2.8], "S": [2.53, 2.68]}, "sheet_bonds_opened": ["Mo–S from 2.38 to 3.66 Å", "Mo–S from 2.53 to 4.81 Å"], "sheet_bonds_made": ["Mo–S from 3.59 to 2.39 Å", "Mo–S from 4.73 to 2.57 Å"]}, "path": {"about": "From above to below, in r²SCAN+rVV10, without the finer mesh. Energies count from the landing from above, and the images' include the smearing's entropy.", "steps": [{"minimum_eV": 0.0, "height_A": 1.61, "nearest_neighbours_A": {"Mo": [2.5, 2.57, 2.6], "S": [2.58, 2.75]}}, {"hop": "not climbed, as it looked far lower than the highest"}, {"minimum_eV": 0.04, "height_A": 1.73, "nearest_neighbours_A": {"S": [2.4, 2.44, 2.61], "Mo": [2.48, 2.56, 2.82, 3.38]}}, {"hop": "climbed", "top_eV": 1.65, "images_height_A": [1.73, 1.64, 1.51, 1.02, 0.64, 0.46, 0.3, -0.04, -0.23], "images_eV": [0.04, 0.38, 1.1, 1.65, 1.42, 1.51, 0.55, -0.13, -0.25], "images_cell_moment_muB": [1.0, 1.0, 1.0, 1.0, 1.0, 1.0, 1.0, 1.0, 1.0], "its_dips_relaxed": [{"minimum_eV": 1.42, "height_A": 0.63, "nearest_neighbours_A": {"S": [2.45, 2.45, 2.47, 2.56], "Mo": [2.46, 2.71, 2.75, 2.8]}}]}, {"minimum_eV": -0.25, "height_A": -0.23, "nearest_neighbours_A": {"S": [2.43, 2.61, 2.61, 2.78], "Mo": [2.47, 2.7, 2.89, 3.1, 3.27]}}, {"hop": "not climbed, as it looked far lower than the highest"}, {"minimum_eV": 0.06, "height_A": -0.29, "nearest_neighbours_A": {"S": [2.39, 2.42], "Mo": [2.45, 2.83, 2.98, 3.06, 3.13, 3.17, 3.26]}}, {"hop": "not climbed, as it looked far lower than the highest"}, {"minimum_eV": 0.15, "height_A": -0.69, "nearest_neighbours_A": {"S": [2.35, 2.38, 2.78], "Mo": [2.48, 2.8, 2.94, 3.05, 3.17, 3.42]}}, {"hop": "climbed", "top_eV": 0.69, "images_height_A": [-0.69, -1.08, -1.4, -1.5, -1.6], "images_eV": [0.15, 0.38, 0.69, 0.17, 0.0], "images_cell_moment_muB": [1.0, 1.0, 1.0, 1.0, 1.0]}, {"minimum_eV": 0.0, "height_A": -1.61, "nearest_neighbours_A": {"Mo": [2.5, 2.57, 2.6], "S": [2.58, 2.75]}}], "crosses_this_far_from_the_axis_A": 0.8, "higher_paths_tops_eV": [2.12, 2.14]}, "structures": {"about": "Cartesian positions in Å, from r²SCAN+rVV10, of the guest and of 24 of the sheet's atoms about its way.", "cell": [[14.276, 8.242, 0.0], [-14.276, 8.242, 0.0], [0.0, 0.0, 17.0]], "empty": ["Mo 3.91 -3.18 0.00", "Mo 2.15 -0.56 0.00", "S 3.81 -1.35 1.55", "S 3.81 -1.35 -1.55", "S -3.83 1.38 1.56", "S -3.83 1.38 -1.55", "Mo -0.66 -0.38 0.00", "Mo -2.22 2.19 0.00", "Mo 0.59 2.14 0.00", "S 2.14 1.23 1.56", "S 2.14 1.23 -1.56", "S 0.73 3.98 1.55", "S 0.73 3.98 -1.55", "Mo 3.86 2.23 0.00", "Mo -2.27 -3.11 0.00", "S -0.71 -4.01 1.56", "S -0.72 -4.01 -1.55", "Mo 0.79 -3.02 0.00", "S 2.30 -4.04 1.55", "S 2.30 -4.03 -1.55", "S -3.89 -4.06 -1.54", "Mo -3.82 -0.41 0.00", "S -2.11 -1.22 1.58", "S -2.11 -1.22 -1.58"], "landing_from_above": ["Ta 0.44 -1.12 1.55", "Mo 3.97 -3.21 -0.04", "Mo 2.32 -0.54 -0.09", "S 3.89 -1.38 1.50", "S 3.95 -1.42 -1.63", "S -3.90 1.40 1.52", "S -3.91 1.41 -1.61", "Mo -0.93 -0.05 -0.25", "Mo -2.32 2.21 -0.05", "Mo 0.63 2.11 0.01", "S 2.04 1.11 1.66", "S 2.19 1.30 -1.57", "S 0.72 3.96 1.57", "S 0.74 3.98 -1.51", "Mo 3.87 2.21 0.04", "Mo -2.27 -3.07 0.00", "S -0.70 -3.93 1.60", "S -0.74 -4.03 -1.55", "Mo 0.87 -3.14 -0.04", "S 2.38 -4.08 1.53", "S 2.42 -4.11 -1.62", "S -3.89 -4.06 -1.50", "Mo -3.91 -0.40 -0.06", "S -2.14 -1.09 1.52", "S -2.30 -1.30 -1.70"], "deepest_minimum": ["Ta -0.37 -0.39 -0.19", "Mo 4.03 -3.28 0.00", "Mo 2.26 -0.95 0.08", "S 3.94 -1.47 1.63", "S 3.86 -1.46 -1.57", "S -3.83 1.38 1.63", "S -3.85 1.42 -1.56", "Mo -1.30 0.95 1.67", "Mo -2.34 2.45 -0.03", "Mo 0.45 2.37 0.09", "S 1.08 0.59 1.75", "S 1.77 0.96 -1.35", "S 0.73 4.11 1.62", "S 0.70 4.04 -1.57", "Mo 3.81 2.17 -0.09", "Mo -2.17 -3.12 -0.07", "S -0.64 -4.04 1.51", "S -0.62 -4.04 -1.61", "Mo 1.00 -3.17 -0.03", "S 2.43 -4.16 1.55", "S 2.46 -4.15 -1.60", "S -3.84 -4.05 -1.59", "Mo -3.81 -0.39 -0.01", "S -2.11 -1.29 1.54", "S -2.14 -1.23 -1.64"], "top_of_the_path": ["Ta -0.05 -1.63 1.26", "Mo 3.98 -3.25 -0.05", "Mo 2.17 -0.73 0.05", "S 3.82 -1.38 1.53", "S 3.78 -1.41 -1.58", "S -3.64 1.40 1.63", "S -3.79 1.33 -1.50", "Mo -1.38 0.67 0.86", "Mo -2.30 2.63 -0.11", "Mo 0.43 2.35 0.02", "S 0.83 0.56 1.96", "S 2.06 1.22 -1.33", "S 0.75 4.07 1.52", "S 0.71 4.03 -1.63", "Mo 3.89 2.25 -0.09", "Mo -2.25 -3.22 0.18", "S -0.63 -4.09 1.70", "S -0.77 -4.08 -1.57", "Mo 0.96 -3.44 -0.08", "S 2.48 -4.25 1.52", "S 2.53 -4.19 -1.70", "S -3.83 -4.03 -1.48", "Mo -3.87 -0.50 0.16", "S -2.47 -1.50 1.97", "S -1.68 -1.04 -0.86"]}, "run_times": ["relaxation with r²SCAN+rVV10 in our DFT code (3 atoms): 6 s on 8 vCPUs (AMD EPYC).", "starting structures, relaxed by the learned potential PET-MAD-S 1.6 (77 atoms): 58 s on 4 vCPUs (AMD EPYC).", "r²SCAN+rVV10 relaxations in our DFT code, with searches for lower electronic states, 36 runs (77 to 78 atoms): 103 to 936 s each on 16 vCPUs (AMD EPYC, Intel Xeon).", "a search for resting places and paths, by the learned potential PET-MAD-S 1.6 (78 atoms): 2,664 s on 8 vCPUs (AMD EPYC).", "r²SCAN+rVV10 climbing elastic band in our DFT code, with a search for lower electronic states at its top, 9 runs (78 atoms): 833 to 2,485 s each on 16 vCPUs (AMD EPYC).", "single points in our DFT code, with searches for lower electronic states, by r²SCAN+rVV10, rev-vdW-DF2, RPBE, 6 runs (1 to 78 atoms): 84 to 869 s each on 16 vCPUs (AMD EPYC).", "HSE06+rVV10 single point in our DFT code, started from r²SCAN+rVV10's, with searches for lower electronic states, 5 runs (1 to 78 atoms): 16 to 68 s each on one H200.", "single points in our DFT code, with searches for lower electronic states, by r²SCAN+rVV10 (77 atoms): 457 s on 16 vCPUs (AMD EPYC).", "r²SCAN+rVV10 relaxation of the solid metal in our DFT code (1 atoms): 20 s on 8 vCPUs (AMD EPYC)."]}